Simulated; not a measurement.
{"formula": "Ni9Al2Sb", "space_group": "P4/mmm", "property": "magnetic moments under pressure", "method": {"name": "r²SCAN, from cells of slightly less and more volume with the shape and atoms relaxed, at 0 K", "program": "dft", "known_error": "In our tests of r²SCAN on three strongly magnetic metals, the net moment's fall with pressure was within 12% of the measured one in two of them, but three times too small in YFe₂, and in 29 crystals whose d ln m/d ln V was 1 or more, another meta-GGA found no magnetic order in half, and typically differed by a factor of two in the rest."}, "notes": ["The values leave out spin–orbit coupling."], "caution": "The crystal's structure or ground state is in some doubt; see the notes after the results.", "values": {"log_moment_slope_with_log_volume": 1.9, "hydrostatic_bulk_modulus_GPa": 197}, "structure": {"cell": {"a": 3.589, "c": 10.705}, "sites": [["Ni", "1a", 0, 0, 0], ["Ni", "2e", 0, 0.5, 0.5], ["Ni", "2g", 0, 0, 0.3376], ["Ni", "4i", 0, 0.5, 0.1772], ["Al", "2h", 0.5, 0.5, 0.3404], ["Sb", "1c", 0.5, 0.5, 0]], "relaxed_in": "r²SCAN", "starting_structure": "a calculated one from the Alexandria database"}, "ground_state": {"method": "r²SCAN", "program": "dft", "energy_above_hull_meV_per_atom": 7, "magnetic_order": "antiferromagnetic", "kind_of_order_is_decided_in_this_method": false}, "notes_on_the_results": {"notes": ["With 2% less and more volume (steps of 0.02 in ln V), and the shape and atoms relaxed, in the same magnetic order, the pressure changes by +4.13 and −3.75 GPa, which is a bulk modulus of 197 GPa. Each 1% of volume changes a by 0.33% and c by 0.35%.", "The integral of the spin density's size, which is 0.24 μB per atom, changes by −3.68% when squeezed and by +3.91% when stretched, so d ln m/d ln V is 1.90.", "The remaining notes are on the crystal's structure and ground state.", "The magnetic order is undecided, since the lowest states are too close to rank with confidence. DFT often gives a metal weak moments that the real one lacks, so this one's may not be real."]}, "run_times": {"this_property": ["r²SCAN relaxation in a fixed cell, 7 runs (24 atoms, 392 k-points, spin-polarised): from 45 s (1 step) to 2.9 min (3 steps) on 16 vCPUs, summing to 10 min."]}}